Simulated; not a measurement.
{"formula": "Al2Se3", "space_group": "Cc", "property": "point defect", "of": {"defect": "Se vacancy", "site": ["Se", "4a", 0.1352, 0.4152, 0.3644]}, "method": {"name": "HSE06 supercell at one k-point, with the atoms held where r²SCAN+rVV10 left them after a search in PBEsol, and corrected for its size", "program": "VASP 6.6.1, with our DFT code for the band gap and the permittivities, and pydefect 0.10.1 for the correction", "known_error": "Seven anion vacancies' levels were 0.5 eV from measured ones on average."}, "notes": ["Charges from +2 to −2 were calculated, in a supercell of 50 atoms whose images lie 10.8 Å apart. There, at one mean-value k-point, away from Γ, VASP relaxed 17 defect structures with PBEsol, and then, with r²SCAN+rVV10, the best at each charge that the defect held. A relaxation stops, often at its first step in the second functional, once it is predicted to gain under 4 meV more in the first or 8 meV in the second, and that gain is counted. One that runs out of steps may have up to 50 meV left. The size correction (after Kumagai and Oba) uses a static permittivity of 7.6 to 8.9 by axis. Of three sites it is on the one that is lowest at a charge of +2, by 1.17 and 1.40 eV in PBEsol. Its other charges were started only there, and on another site its levels may differ.", "VASP then ran HSE06 on six of the defect's structures and on the perfect cell, with the atoms held. Those are the states that were stable in r²SCAN or might become so, and the hybrid hasn't tested any other charge. The valence-band top is the perfect cell's highest level, moved by r²SCAN's step from its k-point to the true top, and the gap of 3.0 eV is HSE06's by our DFT code.", "Only the nearest neighbours are listed, so longer bonds may be left out.", "The remaining notes are on the crystal's structure and ground state.", "A crystal with this formula and space group has been made, but this one began from another, predicted structure, and needn't have the same arrangement of atoms.", "The gap in r²SCAN+rVV10 is typically 20 to 30% too narrow, by our tests."], "caution": "Some of these results are doubtful; see the notes after them.", "values": {"host_band_gap_eV": 2.97, "stable_charges": [2, 0, -2], "transition_levels": [{"charges": "+2/0", "above_valence_band_eV": 0.81, "below_conduction_band_eV": 2.16}, {"charges": "0/-2", "above_valence_band_eV": 2.7, "below_conduction_band_eV": 0.27}]}, "structure": {"cell": {"a": 6.68, "b": 11.725, "c": 6.656, "beta": 108.64}, "sites": [["Al", "4a", 0, 0.0847, 0], ["Al", "4a", 0.0314, 0.2525, 0.5026], ["Se", "4a", 0.1352, 0.4152, 0.3644], ["Se", "4a", 0.1457, 0.2542, 0.8877], ["Se", "4a", 0.1586, 0.0792, 0.3837]], "relaxed_in": "r²SCAN+rVV10", "starting_structure": "a calculated one from the Alexandria database"}, "ground_state": {"method": "r²SCAN+rVV10", "program": "our DFT code", "energy_above_hull_meV_per_atom": 5, "magnetic_order": "none"}, "notes_on_the_results": {"notes": ["As the Fermi level rises through the gap, the defect's charge goes from +2 to 0, then −2. (+2/0) lies 0.81 eV above the valence-band top and 2.16 eV below the conduction-band bottom. It takes more than one electron at once (negative U), and there the charge +1 lies 0.90 eV higher. (0/−2) lies 2.70 eV above the valence-band top and 0.27 eV below the conduction-band bottom. It takes more than one electron at once (negative U), and there the charge −1 lies 0.26 eV higher.", "Counting from the valence-band top, the study from r²SCAN+rVV10's energies, in the same gap, has (+2/0) at 0.73 eV; (0/−2) at 2.69 eV.", "At a charge of +2, one Al atom nearby moves 2.2 Å away from the site, and then has 5 Se at 2.38 to 2.67 Å, while one other Al atom moves 2.0 Å away from the site. At a charge of 0, its 2 nearest Al (at first 2.31 Å away) move about 0.35 Å inwards. At a charge of −2, one Al atom nearby moves 1.5 Å towards the site, and then has 3 Se at 2.35 to 2.59 Å and 1 Al at 2.57 Å, while one other Al atom moves 0.9 Å towards the site.", "That near the conduction-band bottom, and at so high a charge, (0/−2) may not lie in the gap at all, given the error of the correction for the cell's size.", "HSE06 often makes so wide a gap too narrow, by a few tenths of an eV or, in the widest, by over 2 eV, so levels may lie further from one edge or both than is given, and one just inside the true gap may be missed.", "The remaining notes are on the crystal's structure and ground state.", "The crystal lies 5 meV per atom above another structure of this formula, one built by analogy with a form of GaCrSe₃, in space group Pnma."]}, "run_times": {"this_property": ["Our DFT code, r²SCAN single point, 2 runs (10 atoms): 12 s (36 k-points) and 28 s (180 k-points) on 4 vCPUs (AMD EPYC).", "Our DFT code, r²SCAN single point with band energies (10 atoms, 36 k-points, bands at 97 k-points): 10 s on 16 vCPUs (AMD EPYC).", "Our DFT code, r²SCAN single point with band energies, 2 runs (10 atoms): 12 s (36 k-points, bands at 11 k-points) and 21 s (80 k-points, bands at 4 k-points) on 4 vCPUs.", "Our DFT code, HSE06 single point (10 atoms, 36 k-points): 47 s on 16 vCPUs (Intel Xeon).", "Our DFT code, r²SCAN DFPT Γ-point phonons, permittivity and Born charges with their ground state (10 atoms, 4×4×4 k-mesh, further k-points of its own for the field's response): 72 s on 16 vCPUs (Intel Xeon).", "pydefect, finite-size charge corrections, 25 runs: 2 to 4 s each on 4 vCPUs, summing to 64 s.", "Its runs, timed or not, include those on the perfect crystal, and the semilocal search for the defect's structures."]}}